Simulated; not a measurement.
{"formula": "KNO3", "space_group": "R3m", "property": "Pockels effect", "method": {"name": "r²SCAN perturbation theory for χ⁽²⁾, the Raman tensors, the Born charges and the vibrations at Γ, in a clamped cell at 0 K and at low optical frequency", "program": "The DFT code, with our own scripts for combining those by Veithen, Gonze and Ghosez's formula", "known_error": "In our tests on ten bulk crystals with gaps over 1.5 eV in r²SCAN, a main entry was typically 16% from the measured one and 0.6 to 1.3 times it, but three or four times off against films of AlN and GaN, and other entries were rougher."}, "notes": ["r is in Voigt's notation, with x along a and z along c. Symmetry gives the entries that aren't listed, and all change sign in the inverted crystal.", "Each largest value is over all polarisations of the light and directions of the field. The field's sense, which isn't given, is the one that makes r positive, and its parts' signs follow that.", "A field E changes the refractive index n by −n³rE/2.", "The remaining notes are on the crystal's structure and ground state.", "The gap in r²SCAN is typically 20 to 30% too narrow, by our tests."], "values": {"largest_r_pm_per_V": 1.78, "largest_n3r_pm_per_V": 6.39, "largest_n3r_over_the_permittivity_along_the_field_pm_per_V": 1.41, "of_the_largest_r": {"light_polarised": "at θ = 79° from z and φ = −30° from x", "field": "at θ = 75° from z and φ = 150° from x", "electrons_part_pm_per_V": 1.04, "ions_part_pm_per_V": 0.74, "clamped_permittivity_along_the_field": 4.57, "vibrations_that_give_most": [{"frequency_cm-1": 138, "part_pm_per_V": 1.52, "kinetic_energy": "84% on O and 14% on K"}, {"frequency_cm-1": 160, "part_pm_per_V": -0.66, "kinetic_energy": "47% on K and 47% on O"}]}, "r_pm_per_V": {"r22": -1.66, "r13": 0.46, "r33": 0.46, "r51": -0.33}, "electrons_parts_pm_per_V": {"r22": -1.15, "r13": 0.13, "r33": 0.23, "r51": 0.18}, "ions_parts_pm_per_V": {"r22": -0.51, "r13": 0.33, "r33": 0.23, "r51": -0.5}, "refractive_indices_for_light_polarised": {"across c": 1.537, "along c": 1.337}}, "measured": ["Measured on KNO3 (Pnma): refractive index 1.335 (at 589 nm, lower of two listed indices)."], "structure": {"cell": {"a": 5.446, "c": 8.827}, "sites": [["K", "3a", 0, 0, 0], ["N", "3a", 0, 0, 0.4362], ["O", "9b", 0.1329, 0.8671, 0.4348]], "relaxed_in": "r²SCAN", "starting_structure": "a measured one from the Crystallography Open Database"}, "ground_state": {"method": "r²SCAN", "program": "dft", "energy_above_hull_meV_per_atom": 0, "magnetic_order": "none"}, "notes_on_the_results": {"notes": ["The electrons' response keeps r²SCAN's own gap, which is about 3.6 eV on its k-mesh, though a mesh can miss the band edges. The cell is clamped, as above its acoustic resonances, so the part that a piezoelectric strain adds is left out.", "The product n³r is largest for about the same light and field as r.", "The ratio of n³r to the clamped permittivity along the field is largest for about the same light and field as r."]}, "run_times": {"this_property": ["r²SCAN DFPT Raman tensors and χ⁽²⁾ with their ground state (5 atoms, 4×4×4 k-mesh, 5×5×5 k-mesh for the density and further k-points of its own for the field's response): 9 s on 16 vCPUs (AMD EPYC).", "r²SCAN DFPT Γ-point phonons, permittivity and Born charges with their ground state (5 atoms, 175 k-points, further k-points of its own for the field's response): 18 s on 4 vCPUs (AMD EPYC).", "Together these used 3.6 vCPU-minutes."]}}